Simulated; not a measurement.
{"formula": "PbHBrF2", "space_group": "P2_1/m", "property": "spin–orbit splittings at the band edges", "method": {"name": "r²SCAN with spin–orbit coupling", "program": "dft", "known_error": "In our tests on 11 semiconductors with no atom heavier than tellurium, r²SCAN's split-off energies were typically 5% under the measured ones (in Carrier and Wei, arXiv:cond-mat/0403409), while its gaps are usually too narrow, and its spin splittings have had only one test against measurement (Sakano et al., arXiv:1205.3005)."}, "notes": ["The bands, and so the gap, were made self-consistent with spin–orbit coupling, with no atom moved.", "The crystal has an inversion, which with time reversal keeps every level twofold, so no band's spins are split.", "Coordinates of k are in the reciprocal axes of the conventional cell.", "The remaining notes are on the crystal's structure and ground state.", "Without spin–orbit coupling, the gap in r²SCAN of a halide of Tl or Pb is typically about 10% too narrow.", "With spin–orbit coupling a gap in r²SCAN is usually too narrow, so it needn't be nearer the real one than the gap without."], "values": {"r²SCAN_gap_without_the_coupling_eV": 3.7, "r²SCAN_gap_with_the_coupling_eV": 3.22, "valence_top_at": "near k = (0.4, 0.3, 0.35)", "conduction_bottom_at": "zone-boundary point k = (0, 0, 0.5)", "valence_spin_splitting_meV": 0, "valence_spin_splitting_coefficient_α_eV_Å": 0, "conduction_spin_splitting_meV": 0, "conduction_spin_splitting_coefficient_α_eV_Å": 0}, "structure": {"cell": {"a": 5.435, "b": 4.278, "c": 7.426, "beta": 103.85}, "sites": [["Pb", "2e", 0.1455, 0.25, 0.2394], ["H", "2e", 0.3832, 0.25, 0.8816], ["Br", "2e", 0.7262, 0.25, 0.4374], ["F", "2e", 0.1125, 0.25, 0.8886], ["F", "2e", 0.5659, 0.25, 0.8885]], "relaxed_in": "r²SCAN", "starting_structure": "a calculated one from the Alexandria database"}, "ground_state": {"method": "r²SCAN", "program": "dft", "energy_above_hull_meV_per_atom": 19, "magnetic_order": "none"}, "notes_on_the_results": {"notes": ["Without the coupling, neither edge is a threefold level that lies clear of the other bands, so no split-off energy is given."]}, "run_times": {"this_property": ["r²SCAN+SOC single point with band energies (10 atoms, 60 k-points, with a search for the band edges over many further k-points): 18 s on 16 vCPUs (Intel Xeon)."]}}